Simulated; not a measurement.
{"formula": "LiTi2Cl6", "space_group": "C2/m", "property": "band gap", "method": {"name": "HSE06, without phonons or spin–orbit coupling", "program": "dft", "known_error": "In our tests on 44 magnetic insulators of 3d metals, HSE06 missed the measured gap, mostly an edge of absorption, by 0.7 eV on average, and was usually too wide."}, "notes": ["HSE06 can hold up moments and open a false gap in a compound that is really a metal, as many with one d electron or a mixed valence are.", "Coordinates of k are in the reciprocal axes of the conventional cell.", "The remaining notes are on the crystal's structure and ground state.", "r²SCAN+U+rVV10 can choose the wrong magnetic order, or give one to a crystal that really has none.", "A U can give moments to a compound with one d electron that really has none, as it does the metal SrVO₃, and VO₂, whose ions really pair.", "With a U, an order of the d orbitals can distort a crystal far more than it really does."], "caution": "The crystal's structure or ground state is in some doubt; see the notes after the results.", "values": {"band_gap_eV": 1.21, "gap_type": "direct", "valence_top_at": "zone-boundary point k = (0, 0, 0.5)", "conduction_bottom_at": "zone-boundary point k = (0, 0, 0.5)", "least_direct_gap_eV": 1.21, "sizes_of_the_largest_moments_within_atomic_spheres_μB": {"Ti": 1.18}}, "structure": {"cell": {"a": 6.299, "b": 10.614, "c": 5.844, "beta": 90.09}, "sites": [["Li", "2a", 0, 0, 0], ["Ti", "4g", 0, 0.3413, 0], ["Cl", "4i", 0.3348, 0, 0.7518], ["Cl", "8j", 0.1681, 0.1684, 0.233]], "relaxed_in": "r²SCAN+U+rVV10 (U = 1.4 eV on Ti)", "starting_structure": "a calculated one from the Alexandria database"}, "ground_state": {"method": "r²SCAN+U+rVV10", "program": "dft", "energy_above_hull_meV_per_atom": 0, "band_gap_eV": 0.75, "magnetic_order": "ferromagnetic", "kind_of_order_is_decided_in_this_method": false}, "notes_on_the_results": {"notes": ["Both edges belong to the majority spin.", "The remaining notes are on the crystal's structure and ground state.", "The crystal's relaxation began in space group P-31m with 9 atoms in the primitive cell, and didn't keep that symmetry.", "The magnetic order is undecided, since the lowest states are too close to rank with confidence."]}, "run_times": {"this_property": ["HSE06 single point with band energies, 2 runs (9 atoms, 36 k-points, bands at 7 k-points, spin-polarised): 16 to 24 s each on 16 vCPUs (AMD EPYC).", "PBEsol+U single point, 2 runs (9 atoms, 3×3×3 k-mesh, spin-polarised): 6 to 11 s each on 4 vCPUs (Intel Xeon).", "PBEsol+U search for the lowest filling of the orbitals (9 atoms, 3×3×3 k-mesh, spin-polarised, light settings): 67 s on 4 vCPUs (AMD EPYC).", "Together these used 16 vCPU-minutes."]}}